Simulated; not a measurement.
{"subject": "Diffusion of one Pt adatom on bare α-Al₂O₃(0001)", "series": ["Adatoms on bare α-Al₂O₃(0001), in which the adatom changes", "Pt adatoms on bare faces of compounds and semiconductors, in which the substrate changes"], "substrate": "The cell has Al₅₆O₈₄ and one adatom, in 12.58 × 12.58 Å at 120°, and is 22.3 Å high. The slab was cut from the bulk crystal, with 4 Al–O₃–Al layers, of which the lowest is held. Its back is bare. Its lattice constants are r²SCAN+rVV10's. The clean slab was relaxed in each semilocal method, also from one random shake, which found nothing lower by over 0.02 eV.", "method": {"r²SCAN+rVV10": "Plane-wave PAW in the DFT code, with a cutoff of 570 eV (the middle of a smooth one), 2 × 2 k-points centred on Γ, Gaussian smearing of 0.01 eV extrapolated to zero, and a dipole correction. Spin is collinear, with a free moment. Each site and saddle is converged to 0.03 eV/Å on DFT's own forces, and each saddle's DFT curvature along its path is negative or nearly zero, unless a doubt says otherwise. Forces had an SCF tolerance of 1e-6 eV an atom, which is looser than the default. Each energy had the default, and the program's search for lower electronic states.", "rev-vdW-DF2": "Converged in the same way in the same cell, with a cutoff of 510 eV. Its points began at r²SCAN+rVV10's, and it had no search of its own for other sites or paths.", "PBEsol": "Converged in the same way in the same cell, with a cutoff of 510 eV. Its points began at r²SCAN+rVV10's, and it had no search of its own for other sites or paths.", "HSE06+D3(BJ)": "Single points on r²SCAN+rVV10's structures, at 510 eV, with the search for lower electronic states. D3 has its published weights, under which its coefficients can jump along a path, so the barriers are HSE06's without it. Only each route's highest saddle was repeated.", "search": "The learned potential PET-MAD-S v1.6.0, corrected to this case's 30 r²SCAN+rVV10 points, proposed the structures. From 11 unlike places it found 1 site and traced 3 paths between sites. Exchange with the surface's atoms isn't covered. Every energy here is DFT's, but which sites a saddle joins, and the stability of each point in other directions, rest on that corrected potential. Routes that stop at a minimum beneath the surface weren't sought.", "left_out": "The energies have no zero-point or thermal part, and no spin–orbit coupling. The cell is neutral, and the surface has no defects but those named."}, "known_errors": ["Against 87 measured barriers on flat faces, mostly of metals, r²SCAN+rVV10's median error is 26% (0.08 eV), more often too high than too low, which misses our mark of 20%. Between cases that share an adatom or a substrate and differ by over 0.1 eV, it has the right order in 169 of 186 pairs, with a mean error of 47% of the mean difference. The measurements have errors too, and those of different laboratories sometimes differ severalfold. Only 9 of them aren't on metals (Ge(001), Si(001), TiO2(110), graphene), and there the median error is 31% (0.09 eV), or 26% in PBEsol.", "Against 26 measured adsorption energies of metal atoms, nearly all on metals, r²SCAN+rVV10's median error is 26% (0.53 eV; always guessing the measured median gives 15%), and it binds too strongly in 21. That misses our mark of 10%.", "A harder search from other starts, begun on another potential, was made for 19 random cases of this sort (4 slower ones, on the less symmetric faces above all, had not ended, and may do worse). It changed 1 of 18 barriers by over 0.03 eV (+0.12 eV), and 3 more had a value in only one of the searches. Rearranged structures are only met by chance, and it met one over 0.1 eV below the usual search's lowest in 4 of those cases. In one its lowest site was 0.1 eV (3%) lower.", "Thicker or wider slabs of this sort weren't tried with an adatom."], "meanings": "An adsorption energy is from the clean slab and the free atom, and is negative where the atom binds. A barrier for hopping is the highest saddle on the lowest route that was found from the adatom's lowest site to a copy of it, less that site's energy. A structure counts as rearranged, and not as a site, if an atom of the slab has left its place, or if the adatom lies over 2 Å below where it would touch the slab from above (by covalent radii).", "doubts": ["Some of these results are doubtful; see the notes after them."], "energies_eV": {"barrier for hopping, in the easiest direction": {"r²SCAN+rVV10": 0.543, "rev-vdW-DF2": 0.591, "PBEsol": 0.608, "HSE06": 0.558}, "adsorption energy": {"r²SCAN+rVV10": -2.445, "rev-vdW-DF2": -2.433, "PBEsol": -2.536, "HSE06+D3(BJ)": -2.239}}, "agreement_between_methods": ["The barrier for hopping spans 0.065 eV among these 4 methods, or 11% of their mean size.", "The adsorption energy spans 0.297 eV among these 4 methods, or 12% of their mean size.", "They agree on the sign of each energy that more than one of them gives."], "rates_per_second": {"about": "At 25, 100, 250 and 400 °C, for crossing one copy of that saddle from the site that its barrier counts from, by transition-state theory with no tunnelling or recrossing. Every method takes r²SCAN+rVV10's prefactors, which treat the adatom alone, on a held slab, as a quantum harmonic oscillator. The prefactors haven't been checked against measurements, and an error of 0.1 eV in a barrier changes a rate 49-fold at 25 °C and 5.6-fold at 400 °C.", "hopping, in the easiest direction": {"prefactor": "2.4e12, 2.4e12, 2.3e12, 2.3e12 (from vibrations of 1.2, 2.5 and 5.1 THz at the site, and 1.9 and 3.3 THz across the saddle)", "r²SCAN+rVV10": "1.6e3, 1.1e5, 1.4e7, 2.0e8", "rev-vdW-DF2": "2.4e2, 2.5e4, 4.7e6, 8.8e7", "PBEsol": "1.3e2, 1.4e4, 3.3e6, 6.5e7", "HSE06": "8.8e2, 6.8e4, 9.9e6, 1.5e8", "fastest_over_slowest": "13, 7.5, 4.2, 3.1"}}, "routes_in_r²SCAN+rVV10": {"barrier for hopping, in the easiest direction": "Routes of this height span the whole plane. On the corrected potential one of them has 2 moves, of 2.9 and 2.4 Å, and advances by (4.5, -1.6) Å."}, "sites_and_saddles_in_r²SCAN+rVV10": {"lowest site": {"nearest_neighbours_A": "1 O at 1.99, 1 Al at 2.34", "height_over_the_clean_slab's_outermost_atom_A": 1.84, "most_displaced_atom_of_the_slab": "Al, by 0.41 Å", "adatom's_Bader_charge_e": -0.26, "adatom's_Hirshfeld_moment_muB": 0.0, "highest_filled_and_lowest_empty_level_at_the_sampled_k_points_from_the_vacuum_eV": {"r²SCAN+rVV10": [-5.08, -3.47], "HSE06+D3(BJ)": [-5.63, -2.93]}, "atoms_around_the_adatom_A": "Pt 0.00 0.00 0.00; O -0.05 0.14 -1.98; Al -1.68 0.76 -1.44; O 1.59 -1.89 -2.00; O -0.96 -2.29 -2.00; Al 1.11 1.27 -2.87; O 2.60 0.82 -1.99; O 0.70 2.76 -1.98; Al 0.19 -1.39 -3.18; O -2.88 -0.32 -2.00; Al 2.90 -0.84 -1.87; O -1.88 2.36 -1.99"}, "saddle of the hop": {"energy_over_the_lowest_site_eV": 0.543, "nearest_neighbours_A": "1 O at 2.24, 1 Al at 2.45", "height_over_the_clean_slab's_outermost_atom_A": 1.88, "most_displaced_atom_of_the_slab": "Al, by 0.35 Å", "adatom's_Bader_charge_e": -0.18, "adatom's_Hirshfeld_moment_muB": 0.03, "highest_filled_and_lowest_empty_level_at_the_sampled_k_points_from_the_vacuum_eV": {"r²SCAN+rVV10": [-5.42, -4.12], "HSE06+D3(BJ)": [-5.73, -3.55]}, "adatom's_rough_share_of_the_motion_along_the_path": 0.9, "atoms_around_the_adatom_A": "Pt 0.00 0.00 0.00; O 0.62 0.97 -1.92; Al -1.64 -0.97 -1.54; O -0.12 -1.60 -2.10; O -1.95 0.62 -2.12; Al 1.03 -0.53 -2.94; O 2.54 -0.92 -2.03; Al 1.93 2.09 -1.92; Al -0.81 1.56 -3.22; O -0.99 3.04 -2.03; O -2.91 -2.04 -2.00"}}, "clean_surface": {"band_edges_on_a_Γ_centred_3x3_mesh_from_the_vacuum_eV": {"r²SCAN+rVV10": [-6.64, -1.28], "HSE06+D3(BJ)": [-7.36, -1.19]}, "the_same_at_the_k_points_of_the_adatom's_runs,_which_can_miss_the_edges": {"r²SCAN+rVV10": [-6.65, -1.28], "HSE06+D3(BJ)": [-7.36, -1.19]}}, "free_atom": {"moment_muB": {"r²SCAN+rVV10": 2.0, "rev-vdW-DF2": 2.0, "PBEsol": 2.0, "HSE06+D3(BJ)": 2.0}, "has_fractional_occupations_in": ["rev-vdW-DF2", "PBEsol"]}, "notes_on_the_results": {"doubts": ["For the saddle of the hop, the program warned in r²SCAN+rVV10 of cancelled moments."]}, "run_times": ["r²SCAN+rVV10 relaxation of a clean slab (140 atoms): 122 s on 16 vCPUs (AMD EPYC).", "search for sites and paths on the learned potential PET-MAD-S v1.6.0 (141 atoms): 286 s on 16 vCPUs (AMD EPYC).", "r²SCAN+rVV10 single points that steer the search in the DFT code, 9 runs (141 atoms): 313 to 927 s each on 16 vCPUs (AMD EPYC, AMD EPYC 9R45, Intel Xeon).", "search for sites and paths on the learned potential PET-MAD-S v1.6.0, corrected to the DFT points so far, 3 runs (141 atoms): 227 to 1,165 s each on 16 vCPUs (AMD EPYC, Intel Xeon).", "r²SCAN+rVV10 points that settle a minimum, and its search for lower states, in the DFT code (141 atoms): 430 s on 16 vCPUs (AMD EPYC).", "r²SCAN+rVV10 points that settle a saddle, and its search for lower states, in the DFT code, 2 runs (141 atoms): 785 to 1,155 s each on 16 vCPUs (AMD EPYC, Intel Xeon).", "r²SCAN+rVV10 single point of a clean slab, with the search for lower states, in the DFT code (140 atoms): 86 s on 16 vCPUs (AMD EPYC).", "r²SCAN+rVV10 states of a free atom in the DFT code (1 atoms): 323 s on 8 vCPUs (AMD EPYC).", "r²SCAN+rVV10 single point of a clean slab, for its band edges, in the DFT code (140 atoms): 7 s on one H200.", "r²SCAN+rVV10 single points for the adatom's vibrations in the DFT code, 2 runs (141 atoms): 281 to 621 s each on 16 vCPUs (AMD EPYC, Intel Xeon).", "rev-vdW-DF2 relaxation of a clean slab, 2 runs (140 atoms): 38 to 156 s each on 16 vCPUs (AMD EPYC).", "rev-vdW-DF2 single point of a clean slab, with the search for lower states, in the DFT code (140 atoms): 111 s on 16 vCPUs (AMD EPYC).", "rev-vdW-DF2 states of a free atom in the DFT code (1 atoms): 52 s on 8 vCPUs (AMD EPYC).", "rev-vdW-DF2 points that settle a minimum, and its search for lower states, in the DFT code (141 atoms): 266 s on 16 vCPUs (Intel Xeon).", "rev-vdW-DF2 points that settle a saddle, and its search for lower states, in the DFT code, 2 runs (141 atoms): 618 to 732 s each on 16 vCPUs (Intel Xeon, Intel Xeon 6975P-C).", "PBEsol relaxation of a clean slab, 2 runs (140 atoms): 20 to 128 s each on 16 vCPUs (AMD EPYC).", "PBEsol single point of a clean slab, with the search for lower states, in the DFT code (140 atoms): 84 s on 16 vCPUs (AMD EPYC).", "PBEsol states of a free atom in the DFT code (1 atoms): 22 s on 8 vCPUs (AMD EPYC).", "PBEsol points that settle a minimum, and its search for lower states, in the DFT code (141 atoms): 484 s on 16 vCPUs (Intel Xeon).", "PBEsol points that settle a saddle, and its search for lower states, in the DFT code, 2 runs (141 atoms): 528 to 670 s each on 16 vCPUs (Intel Xeon, Intel Xeon 6975P-C).", "HSE06+D3(BJ) single point of a clean slab, with the search for lower states, in the DFT code (140 atoms): 36 s on one H200.", "HSE06+D3(BJ) states of a free atom in the DFT code (1 atoms): 70 s on 8 vCPUs (AMD EPYC).", "HSE06+D3(BJ) single point of a clean slab, for its band edges, in the DFT code (140 atoms): 9 s on one H200.", "HSE06+D3(BJ) single points, with the search for lower states, in the DFT code (141 atoms): 2,856 s on 32 vCPUs (AMD EPYC 9755)."]}